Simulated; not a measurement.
{"formula": "La2RhPd3Si4", "space_group": "P-4m2", "property": "relaxed structure and formation energy", "method": {"name": "r²SCAN", "program": "dft", "known_error": "On alloys and other crystals with few anions or none in our tests, it missed measured formation enthalpies by 0.05 eV per atom and volumes by 1.5% on average. Its competing phases and elements may have used any of our builds. Put on one zero, their energies agreed within 0.13 meV per atom in nine of ten, but about one magnetic run in fifty ended in another state."}, "notes": ["A learned potential took the relaxation's first steps, and DFT finished it. No distortion of lower symmetry was looked for, except any that an order of spins or orbitals brings, so the crystal may be unstable against one.", "The hull is built from a list of measured and predicted phases of these elements, in the same method. Most of those were relaxed by a learned potential and then loosely by DFT, which in a few left the potential's cell as it was.", "In our tests the cohesive energies of 22 transition metals missed by 0.4 eV per atom on average, and a compound carries its elements' errors in proportion.", "The states at the Fermi level are averaged over about 0.1 eV.", "A label such as Pd1 counts that element's sites, in the structure's order.", "The formation energy is relative to double hcp La, fcc Rh, fcc Pd (ferromagnetic in r²SCAN, unlike the real metal; the moments lower that metal by about 10 meV per Pd atom) and diamond Si.", "Our list of phases has no other structure of this formula, so none was compared."], "values": {"formation_energy_eV_per_atom": -0.962, "energy_above_hull_meV_per_atom": 39, "cohesive_energy_eV_per_atom": 5.39, "band_gap_eV": 0.0, "states_at_fermi_level_per_eV_per_atom": 0.52, "unenhanced_sommerfeld_coefficient_mJ_per_K2_per_mol_of_atoms": 1.22, "density_g_per_cm3": 7.44, "volume_Å3_per_atom": 18.13, "magnetic_order": "none", "dimensions_of_bonding": 3, "is_polar": false, "nearest_neighbours_Å": {"Pd–Si": 2.46, "Rh–Si": 2.46, "La–Pd": 3.23}, "neighbours": {"La": "6 Pd (4 at 3.23 and 2 at 3.34 Å), 8 Si (4 at 3.24 and 4 at 3.28 Å) and 2 Rh at 3.34 Å [1 more Si at 3.84 Å]", "Rh": "4 Si at 2.46 Å, 4 Pd at 3.00 Å and 4 La at 3.34 Å", "Pd1": "4 Si at 2.46 Å, 4 Rh at 3.00 Å and 4 La at 3.34 Å", "Pd2": "5 Si (4 at 2.46 and 1 at 2.53 Å) and 4 La at 3.23 Å", "Si1 and Si2": "4 Pd at 2.46 Å, 4 Si at 3.00 Å and 4 La at 3.24 Å", "Si3": "2 Rh at 2.46 Å, 3 Pd (2 at 2.46 and 1 at 2.53 Å) and 4 La at 3.28 Å [1 more La at 3.84 Å]"}, "shortest_distances_of_other_pairs_Å": {"Pd–Pd": 3.9}, "lowest_mixture_of_other_formulas": [{"formula": "LaPd2Si2", "space_group": "I4/mmm", "share_of_atoms": 0.75, "formation_energy_eV_per_atom": -0.958, "structure_is_from": "the Materials Project"}, {"formula": "LaRh2Si2", "space_group": "I4/mmm", "share_of_atoms": 0.25, "formation_energy_eV_per_atom": -1.129, "structure_is_from": "the Materials Project"}], "energy_above_that_mixture_meV_per_atom": 39}, "structure": {"cell": {"a": 4.243, "c": 10.066}, "sites": [["La", "2g", 0, 0.5, 0.2566], ["Rh", "1a", 0, 0, 0], ["Pd", "1b", 0.5, 0.5, 0], ["Pd", "2g", 0, 0.5, 0.6238], ["Si", "1c", 0.5, 0.5, 0.5], ["Si", "1d", 0, 0, 0.5], ["Si", "2g", 0, 0.5, 0.8754]], "relaxed_in": "r²SCAN", "before_relaxation": {"source": "a calculated one from the Alexandria database", "space_group": "P-4m2", "cell": {"a": 4.264, "c": 10.075}, "sites": [["La", "2g", 0, 0.5, 0.2562], ["Rh", "1a", 0, 0, 0], ["Pd", "1b", 0.5, 0.5, 0], ["Pd", "2g", 0, 0.5, 0.6251], ["Si", "1c", 0.5, 0.5, 0.5], ["Si", "1d", 0, 0, 0.5], ["Si", "2g", 0, 0.5, 0.8742]]}}, "notes_on_the_results": {"notes": ["No lower state came from starting with parallel or opposed spins."]}, "run_times": {"relaxation_and_ground_state": ["The learned potential PET-MAD, first guess at the structure, which DFT may not use (10 atoms): 12 s on 4 vCPUs (AMD EPYC).", "r²SCAN single point, 8 runs (10 atoms): from 10 s (196 k-points, light settings) to 26 s (486 k-points) on 4 vCPUs, summing to 2.5 min.", "r²SCAN single point, 3 runs (20 atoms, spin-polarised, light settings): from 14 s (100 k-points) to 22 s (128 k-points) on 16 vCPUs (AMD EPYC), summing to 53 s.", "r²SCAN relaxation (10 atoms, 216 k-points, 4 steps): 26 s on 4 vCPUs (Intel Xeon).", "r²SCAN single point with band energies (10 atoms, 256 k-points, bands at 126 k-points): 12 s on 16 vCPUs (AMD EPYC).", "Together these used 30 vCPU-minutes."]}}